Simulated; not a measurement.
{"formula": "Nb3SeI6Br", "space_group": "P3m1", "property": "refractive index and optical absorption", "method": {"name": "r²SCAN+rVV10 by independent particles, moved to HSE06's gap, without excitons, local fields, phonons or spin–orbit coupling", "program": "dft", "known_error": "In our tests on 54 crystals with direct gaps over 1.2 eV, it missed the refractive index measured below the gap by 3% on average, while Abbe numbers were about a quarter too high, and absorption near the edge was often only half the measured."}, "notes": ["Local fields would lower the index and the absorption most for light polarised perpendicular to its layers. In our tests on four layered semiconductors, that index less the one within the layers was 0.2 to 0.6 too high, so a large birefringence may be half the real one, and a small one many times too small or of the wrong sign. If p, d or f levels of I form a band edge, spin–orbit coupling mixes them, which can brighten a weak or forbidden transition, though not one that parity forbids.", "The onsets share the error of HSE06's gap. We have no test on such crystals, and in our tests on other compounds of early transition metals HSE06 was usually wider than the measured gap, mostly an edge of absorption, by 0.4 to 1.0 eV."], "caution": "Some of these results are doubtful; see the notes after them.", "values": {"refractive_index_at_long_wavelengths": 2.94, "electronic_permittivity": 8.63, "refractive_index_at_589_nm": 2.93, "refractive_index_at_589_nm_by_polarisation": {"across c": 3.25, "along c": 2.22}, "birefringence_at_long_wavelengths": 0.341, "birefringence_at_589_nm": 1.029, "abbe_number": null, "onset_of_direct_absorption_at_1_per_μm_eV": 1.29, "onset_above_band_gap_eV": 0.1, "onset_of_direct_absorption_at_10_per_μm_eV": 1.65, "direct_absorption_at_589_nm_per_μm": 11, "efficiency_of_an_ideal_solar_cell_0.5_μm_thick_by_direct_absorption_percent": 30.8}, "structure": {"cell": {"a": 7.543, "c": 6.834}, "sites": [["Nb", "3d", 0.1321, 0.8679, 0], ["Se", "1a", 0, 0, 0.2701], ["I", "3d", 0.502, 0.498, 0.2308], ["I", "3d", 0.8304, 0.1696, 0.7284], ["Br", "1b", "1/3", "2/3", 0.811]], "relaxed_in": "r²SCAN+rVV10", "starting_structure": "a calculated one, made by putting other elements into a structure from the Materials Project or the Crystallography Open Database and relaxing it with the learned potential PET-OMat"}, "ground_state": {"method": "r²SCAN+rVV10", "program": "dft", "energy_above_hull_meV_per_atom": 18, "magnetic_order": "none"}, "notes_on_the_results": {"notes": ["Every transition is moved up by 0.56 eV, which makes the least direct gap 1.19 eV, as in HSE06. That is also its band gap.", "The transition across r²SCAN+rVV10's least direct gap, at Γ, is weak: its Kane energy 2|p|²/m is 0.06 eV, as a mean over polarisations (0.10 across c and 0.00 along c). That is summed over the 2 transitions within about 0.03 eV of the lowest. The first transition at that point whose mean Kane energy is 1 eV or more lies 1.51 eV higher.", "The polarisations' onsets lie close together: their spread, from where one reaches 1 per μm to where all do, is 0.06 eV.", "Up to 8 eV, the mean ε₂, smoothed by 0.1 eV, has peaks of 3.9 at 2.0 eV, 7.1 at 2.8 eV, 9.1 at 3.6 eV and 8.3 at 5.9 eV.", "Light of 589 nm lies above the direct gap, so the index there is the real part of a complex one, which we haven't tested and which can change fast with the wavelength. The mean index doesn't rise from 656 nm to 486, where it is 3.36 and 3.16, so it has no Abbe number.", "Sunlight (AM1.5G) offers 40.6 mA/cm² above the band gap of 1.19 eV, of which a film 500 nm thick on a mirror, with no reflection at its front, absorbs 37.5. With only the radiative loss of a perfect absorber with that gap, a film's efficiency would be 30.8%.", "Spin–orbit coupling, which is left out, narrows the least direct gap by 0.08 eV, and may move the onsets by as much.", "The remaining notes are on the crystal's structure and ground state.", "At its size, the gap in r²SCAN+rVV10 is typically 20 to 40% too narrow, by our tests, and can be under half the real one."]}, "run_times": {"this_property": ["HSE06 single point (11 atoms, 48 k-points): 38 s on 16 vCPUs (Intel Xeon).", "r²SCAN+rVV10 single point with independent-particle optics (11 atoms, 5×5×5 k-mesh, 157 bands, k·p interpolation between the k-points): 2.0 min on 4 vCPUs (Intel Xeon).", "r²SCAN+rVV10 single point with independent-particle optics (11 atoms, 5×5×5 k-mesh, 1 k-point for the optics, 33 empty bands): 80 s on 4 vCPUs (Intel Xeon).", "Together these used 24 vCPU-minutes."]}}